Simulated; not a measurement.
{"formula": "C6H6AgClO4", "space_group": "Cmcm", "property": "electric field gradients and quadrupole couplings", "method": {"name": "r²SCAN+rVV10", "program": "dft", "known_error": "In our tests on 74 crystals, 83 quadrupole couplings of various elements lay typically 10% from the measured ones, and within 25% four times in five, though small ones can be far off."}, "notes": ["The gradients are for atoms at rest. Vzz is the tensor's principal value of largest size. A coupling is the size of eQVzz/h, for the isotope's tabulated quadrupole moment Q (Stone, IAEA, INDC(NDS)-0833, 2021). A site's number counts its element's sites in the structure's order.", "Our tests had no ²H. Where water or a CH₃, NH₃ or NH₄ group turns, a measured coupling is an average, and can be far smaller.", "The remaining notes are on the crystal's structure and ground state.", "r²SCAN+rVV10 puts Cu's and Ag's filled d levels too high, so such a compound's gap is typically 0.6 to 1.1 eV too narrow, and can close."], "caution": "Some of these results are doubtful; see the notes after them.", "values": {"sites": {"Ag": {"Vzz_1e21_V_per_m2": -6.51, "asymmetry": 0.61}, "H1": {"Vzz_1e21_V_per_m2": 2.87, "asymmetry": 0.03, "isotope": "2H", "quadrupole_coupling_size_MHz": 0.198, "highest_NQR_line_MHz": 0.15}, "H2": {"Vzz_1e21_V_per_m2": 2.8, "asymmetry": 0.04, "isotope": "2H", "quadrupole_coupling_size_MHz": 0.193, "highest_NQR_line_MHz": 0.147}, "C1": {"Vzz_1e21_V_per_m2": 3.38, "asymmetry": 0.03}, "C2": {"Vzz_1e21_V_per_m2": 3.54, "asymmetry": 0.07}, "O1": {"Vzz_1e21_V_per_m2": 19.6, "asymmetry": 0.05, "isotope": "17O", "quadrupole_coupling_size_MHz": 12.2, "highest_NQR_line_MHz": 3.64}, "O2": {"Vzz_1e21_V_per_m2": 19.8, "asymmetry": 0.02, "isotope": "17O", "quadrupole_coupling_size_MHz": 12.3, "highest_NQR_line_MHz": 3.68}, "Cl": {"Vzz_1e21_V_per_m2": -0.22, "asymmetry": 0.98, "isotope": "35Cl", "quadrupole_coupling_size_MHz": 0.431, "highest_NQR_line_MHz": 0.248}}}, "structure": {"cell": {"a": 7.779, "b": 7.714, "c": 11.773}, "sites": [["Ag", "4c", 0, 0.0291, 0.25], ["H", "8e", 0.319, 0, 0], ["H", "16h", 0.1602, 0.2139, 0.6164], ["C", "8e", 0.1798, 0, 0], ["C", "16h", 0.0904, 0.1169, 0.5682], ["O", "8f", 0, 0.3329, 0.15], ["O", "8g", 0.1515, 0.5533, 0.25], ["Cl", "4c", 0, 0.4439, 0.25]], "relaxed_in": "r²SCAN+rVV10", "starting_structure": "a measured one from the Crystallography Open Database"}, "ground_state": {"method": "r²SCAN+rVV10", "program": "dft", "energy_above_hull_meV_per_atom": 669, "magnetic_order": "none"}, "notes_on_the_results": {"notes": ["By Löwdin's projections, Cl's p orbital along the axis of Vzz holds 1.02 electrons, and the two across it 1.01 each on average. These counts move charge from anions to cations, so they compare only between sites with like neighbours, and to about 0.03 electron. In our tests an imbalance of under 0.2 electron followed the gradient poorly.", "Where the asymmetry is near 1, Vzz's sign and axis say little."]}, "run_times": {"this_property": ["r²SCAN+rVV10 single point with electric field gradients (36 atoms, 100 k-points): 11 s on 16 vCPUs (AMD EPYC).", "r²SCAN+rVV10 single point (36 atoms, 100 k-points): 13 s on 16 vCPUs (AMD EPYC).", "Together these used 6.4 vCPU-minutes."]}}